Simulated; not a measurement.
{"formula": "LiFeV(PO4)2(OH)2", "space_group": "P1", "property": "magnetic ground state among collinear orders", "method": {"name": "r²SCAN+U (U = 2.5 eV on Fe and 1 eV on V)", "program": "dft", "known_error": "On oxides and halides with a U in our tests, it told rightly whether a magnet has a net moment or is an antiferromagnet in 158 of 184, missed measured ordered moments by 0.3 μB on average, and gave an order to 10 of 11 that really have none. Its competing phases and elements may have used any of our builds. Put on one zero, their energies agreed within 0.13 meV per atom in nine of ten, but about one magnetic run in fifty ended in another state."}, "notes": ["The moments are spins alone, and a site's is that within a sphere whose radius is about 0.4 of its atom's shortest bond.", "A label such as O3 counts that element's sites, in the structure's order.", "In our tests on oxides, the gap in r²SCAN with a U missed measured ones by 0.5 eV on average, and was about as often too wide as too narrow."], "caution": "Some of these results are doubtful; see the notes after them.", "values": {"magnetic_order": "antiferromagnetic", "kind_of_order_is_decided_in_this_method": true, "net_moment_μB_per_formula_unit": 0.0, "site_moments_μB": {"Fe": [4.01, -4.01], "V": [0.81, -0.81], "O3": [0.05, -0.05], "O4": [0.08, -0.08], "O7": [0.04, -0.04], "O8": [0.06, -0.06], "O9": [0.07, -0.07], "O10": [0.04, -0.04]}, "list_of_orders": [{"order": "the ground state's order (spins opposed in all of the Fe–V pairs at 3.63 Å, all at 3.70 Å, half of the Fe–Fe pairs at 5.24 Å and none of the Fe–V pairs at 5.28 Å)", "energy_meV_per_magnetic_atom": -17.3}, {"order": "spins opposed in all of the Fe–V pairs at 3.63 Å, all at 3.70 Å, all of the Fe–Fe pairs at 5.24 Å and none of the Fe–V pairs at 5.28 Å", "energy_meV_per_magnetic_atom": -16.5}, {"order": "spins opposed in all of the Fe–V pairs at 3.63 Å, all at 3.70 Å, half of the Fe–Fe pairs at 5.24 Å and all of the Fe–V pairs at 5.28 Å", "energy_meV_per_magnetic_atom": -14.4}, {"order": "Fe opposed to V (spins opposed in all of the Fe–V pairs at 3.63 Å, all at 3.70 Å, none of the Fe–Fe pairs at 5.24 Å and all of the Fe–V pairs at 5.28 Å)", "energy_meV_per_magnetic_atom": -12.4}, {"order": "parallel spins", "energy_meV_per_magnetic_atom": 0}]}, "structure": {"cell": {"a": 5.245, "b": 5.235, "c": 7.312, "alpha": 105.99, "beta": 109.13, "gamma": 98.63}, "sites": [["Li", "1a", -0.0304, -0.0148, -0.0141], ["Fe", "1a", 0.7885, 0.4079, 0.8561], ["V", "1a", 0.7977, 0.4238, 0.3663], ["H", "1a", 0.1348, 0.445, 0.1982], ["H", "1a", 0.4742, 0.4704, 0.5434], ["P", "1a", 0.1279, 0.077, 0.6286], ["P", "1a", 0.469, 0.7639, 0.0964], ["O", "1a", 0.0438, 0.7752, 0.4791], ["O", "1a", 0.0911, 0.2699, 0.5009], ["O", "1a", 0.1609, 0.6942, 0.9545], ["O", "1a", 0.4324, 0.1484, 0.7722], ["O", "1a", 0.4971, 0.577, 0.2289], ["O", "1a", 0.5478, 0.07, 0.2347], ["O", "1a", 0.6734, 0.4821, 0.5884], ["O", "1a", 0.662, 0.7313, 0.9791], ["O", "1a", 0.9429, 0.102, 0.7531], ["O", "1a", 0.9348, 0.3501, 0.1358]], "relaxed_in": "r²SCAN+U (U = 2.5 eV on Fe and 1 eV on V)", "starting_structure": "a calculated one from the Materials Project"}, "ground_state": {"method": "r²SCAN+U", "program": "dft", "energy_above_hull_meV_per_atom": 14}, "notes_on_the_results": {"notes": ["By their coarse meshes of k-points, the list's energies can be several meV off.", "Spins are opposed in all of the Fe–V pairs at 3.62 Å and in all at 3.69 Å. The spins form alternating (1 0 −2) layers, 3.4 Å apart.", "This is the lowest state found from 17 collinear starts. The list's distances and energies, per Fe or V atom, are from rougher runs with fewer k-points, on the structure relaxed from parallel spins. With the two compared states relaxed and with the full k-points, this state lies 17.9 meV per Fe or V atom below parallel spins. The list leaves out further states, from −11.0 up.", "The electrons with a U may settle in several states, and this is the lowest that a search found in this cell."]}}